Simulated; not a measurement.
{"formula": "NH4Y(C2O4)(SO4)·H2O", "space_group": "P2_1/c", "property": "point defect", "of": {"defect": "Cl on O's site", "site": ["O", "4e", 0.1844, 0.0832, 0.9528]}, "method": {"name": "r²SCAN+rVV10 supercell at one k-point, searched from several starting structures in PBEsol, corrected for its size, and set against HSE06's band edges", "program": "VASP 6.6.1, with our DFT code for the band edges and the permittivity, and pydefect 0.10.1 for the correction"}, "notes": ["Each charge's spin was chosen at a k-point that splits degenerate levels, and in PBEsol unless another came close there, so a higher one may be the true one. Only the nearest neighbours are listed, so longer bonds may be left out.", "The remaining notes are on the crystal's structure and ground state.", "The gap in r²SCAN+rVV10 is typically 20 to 30% too narrow, by our tests."], "caution": "Some of these results are doubtful; see the notes after them.", "structure": {"cell": {"a": 6.527, "b": 8.508, "c": 14.567, "beta": 113.03}, "sites": [["N", "4e", 0.0379, 0.156, 0.3061], ["H", "4e", 0.0403, 0.0309, 0.9253], ["H", "4e", 0.0349, 0.5932, 0.258], ["H", "4e", 0.0838, 0.6884, 0.1685], ["H", "4e", 0.1139, 0.2489, 0.7896], ["H", "4e", 0.1524, 0.086, 0.3586], ["H", "4e", 0.2771, 0.0277, 0.9242], ["Y", "4e", 0.3309, 0.244, 0.5875], ["C", "4e", 0.365, 0.531, 0.7334], ["C", "4e", 0.4138, 0.036, 0.7793], ["S", "4e", 0.2671, 0.6669, 0.0268], ["O", "4e", 0.0522, 0.7384, 0.963], ["O", "4e", 0.1844, 0.0832, 0.9528], ["O", "4e", 0.2155, 0.0523, 0.1711], ["O", "4e", 0.2558, 0.0051, 0.5062], ["O", "4e", 0.266, 0.1262, 0.7236], ["O", "4e", 0.3134, 0.6939, 0.1329], ["O", "4e", 0.3499, 0.6076, 0.8038], ["O", "4e", 0.3968, 0.5528, 0.3452], ["O", "4e", 0.4461, 0.7392, 1.0032]], "relaxed_in": "r²SCAN+rVV10", "starting_structure": "a calculated one from the Materials Project"}, "values": {"stable_charges": null, "transition_levels": null, "formation_energy_with_fermi_level_at_valence_band_top_eV": null, "formation_energy_with_fermi_level_in_mid_gap_eV": null}, "ground_state": {"method": "r²SCAN+rVV10", "program": "our DFT code", "energy_above_hull_meV_per_atom": 12, "magnetic_order": "none"}, "notes_on_the_results": {"notes": ["Charges from +3 to −1 were calculated, in a supercell of 160 atoms whose images lie 10.7 Å apart. There, at one mean-value k-point, away from Γ, VASP relaxed 19 defect structures with PBEsol, and then, with r²SCAN+rVV10, the best at each charge that the defect held. A relaxation stops, often at its first step in the second functional, once it is predicted to gain under 4 meV more in the first or 8 meV in the second, and that gain is counted. One that runs out of steps may have up to 50 meV left. The size correction (after Kumagai and Oba) uses a static permittivity of 6.4 to 9.0 by axis. Of three sites it is on the one that is lowest at a charge of +1, by 0.12 and 0.33 eV in PBEsol. Its other charges were started only there, and on another site its levels may differ. Of the nine sites that O has, only three were calculated.", "The band edges are HSE06's, by our DFT code, 5.2 eV apart. Aligned by the mean electrostatic potential, HSE06's valence-band top lies 0.81 eV below r²SCAN+rVV10's, and its conduction-band bottom 0.52 eV above r²SCAN+rVV10's, whose gap is 3.89 eV with the supercell's settings. Unless it is said below, a deep level stays put while those edges move, so its depth changes by that edge's shift.", "The defect's levels aren't settled, since at a charge of −1 a run didn't finish or didn't settle.", "The study goes on without counting those runs of the defect, so none of the numbers below is settled. As the Fermi level rises through the gap, the defect's charge goes from +1 to 0, then −1. (+1/0) lies 2.94 eV above the valence-band top and 2.29 eV below the conduction-band bottom: its electron traps itself on and around one C (one with 1 C and 2 O neighbours). That comes from the closed shell's own orbital, counted from the band edge, which avoids the self-interaction that spreads such a carrier. This level moves with that edge, so HSE06's shift is no part of its depth. In our tests an electron that spreads this far over its neighbours came out up to 1 eV deeper than in HSE06, where that charge often wasn't stable. (0/−1) isn't settled: it comes out 4.77 eV above the valence-band top and 0.46 eV below the conduction-band bottom, but would move towards the trapped electron's level by as much as that one is too deep. The crossing (+1/−1) doesn't depend on that, and lies 3.85 eV above the valence-band top. A missing state could only deepen the donor level.", "At a charge of +1, it has 2 H at 1.70 to 1.73 Å, where O had 2 H at 0.98 Å, and 2 H atoms have moved 0.9 to 1.0 Å away from the defect's site. At a charge of −1, with two unpaired electrons and 61% of the atoms' spin on three C and two O, it has 2 H at 1.79 to 1.82 Å, where O had 2 H at 0.98 Å, and 2 H atoms have moved 0.9 to 1.0 Å away from the defect's site. At a charge of 0 the defect has the trapped electron. 26% of its orbital is on one C, with 50% in all on four O and 13% on another C nearby. The first C's 2 bonds to O, of 1.23 to 1.32 Å, lengthen by 0.05 Å, and its bond to C, of 1.51 Å, shortens by 0.10 Å. Farther out, two O at 2.68 to 5.08 Å move most, by 0.22 to 0.28 Å.", "Formation energy, not settled: 1.89 eV with the Fermi level in mid-gap (−0.72 eV at the valence-band top and 1.75 eV at the conduction-band bottom), with chemical potentials, counted from the elements at 0 K, of −1.41 eV for Cl and −2.08 eV for O, in equilibrium with elemental C, solid CO₂ from the Materials Project, solid Y₂(CO₃)₃ (structure by analogy), solid NH₄HCO₃ from the Materials Project, solid Y₂(SO₄)₃·8H₂O from the Materials Project, solid NH₄Y(SO₄)₂·H₂O and solid NH₄Cl from the Materials Project. By these energies the crystal can't form from H₂, N₂ and O₂ at 1000 K and 1 bar (−0.71 eV for H, −1.03 eV for N and −1.10 eV for O), so, of the growths that its competing phases allow, the one that needs the least of those gases is taken, whether or not it is the best. Where the energy is below zero, the defect would form until it had moved the Fermi level. These energies put the crystal 12 meV per atom above its competing phases of other formulas, which is within the functional's error, so it is taken as level with them, which narrows the chemical potentials' range or fixes them.", "At a charge of 0 the defect can capture a hole from the valence-band top, which frees 2.94 eV. Its luminescence isn't settled, since its levels aren't, so these numbers are only for information. The atoms then move, by 2.9 amu^½ Å in mass-weighted distance, and give 1.24 eV to phonons, so the emission peaks at 1.69 eV. Of that relaxation, 0.33 eV is the correction for the cell's size, mostly for the ions' polarisation beyond it. The motion and its forces are only those within the cell. By the forces that set off that motion, the phonons' mean energy is 160 meV, and so the Huang–Rhys factor is 7.7. That makes the band 1.05 eV wide at half its height in the cold, and 1.05 eV at 300 K. The two states' parabolas cross 0.58 eV up, which is the classical barrier to capture without light. Any error in HSE06's gap passes into these energies.", "At a charge of −1 at least one starting structure didn't settle, or rearranged the whole cell, and is left out."], "on_the_method": {"known_error": "Twenty donors' levels were 0.15 eV from measured ones on average, but the seven deeper than 0.1 eV were 0.4 off and the worst 1.4; formation energies were 0.5 eV off for Schottky and Frenkel pairs, nearly all in halides, and a like calculation of neutral oxygen vacancies was 0.8 eV off."}}, "run_times": {"this_property": ["Our DFT code, r²SCAN single point, 2 runs (80 atoms): 9 s (18 k-points) and 20 s (48 k-points) on 16 vCPUs (AMD EPYC).", "Our DFT code, r²SCAN single point with band energies, 3 runs (80 atoms): from 13 s (18 k-points, bands at 5 k-points) to 25 s (18 k-points, bands at 42 k-points) on 16 vCPUs (AMD EPYC), summing to 55 s.", "Our DFT code, HSE06 single point with band energies (80 atoms, 8 k-points, bands at 2 k-points): 2.9 min on 32 vCPUs (AMD EPYC).", "Our DFT code, r²SCAN DFPT Γ-point phonons, permittivity and Born charges with their ground state (80 atoms, 18 k-points, further k-points of its own for the field's response): 5.8 min on 16 vCPUs (AMD EPYC).", "pydefect, finite-size charge corrections, 30 runs: 2 to 9 s each on 4 vCPUs (AMD EPYC), summing to 99 s.", "Its runs, timed or not, include those on the perfect crystal, and any on an element, but not those behind its hull of competing phases."]}}